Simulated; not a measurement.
{"formula": "Ca3(AsO4)2", "space_group": "R-3m", "property": "Seebeck coefficient against doping and temperature", "of": {"carriers": "holes"}, "method": {"name": "Boltzmann equation at a constant relaxation time, on r²SCAN's bands with spin–orbit coupling", "program": "The DFT code and BoltzTraP2 26.3.1", "known_error": "In our only tests with gaps over 1 eV in r²SCAN, on three oxides and TiCoSb, whose gaps reach 2.2 eV, it fell short of all 14 measured coefficients, typically by a third."}, "notes": ["BoltzTraP2 interpolated the bands from 107 k-points that symmetry leaves distinct, and misses further points near the edges by about 1 meV.", "Each mass is that of one parabolic band with as many holes and the same conductivity or Seebeck coefficient.", "The values without an axis are for grains of all orientations side by side.", "While one sign of carrier conducts, the coefficient depends on how the relaxation time changes with energy, and not on its length. The second set of values has scattering in proportion to the density of states, which in doped crystals missed measurements by more, nearly always falling short, and sometimes had the wrong sign.", "Doping only moves the Fermi level in the static crystal's bands, which is crude at 10²¹ per cm³. Phonon drag and polarons are left out, and whether the crystal can be so doped or so heated isn't calculated.", "The remaining notes are on the crystal's structure and ground state.", "The gap in r²SCAN is typically 20 to 30% too narrow, by our tests."], "caution": "Some of these results are doubtful; see the notes after them.", "values": {"net_doping_per_cm3": [1e+18, 1e+19, 1e+20, 1e+21], "seebeck_coefficient_microvolt_per_K": {"300 K": [735, 537, 341, 160], "600 K": [821, 622, 425, 231], "900 K": [866, 668, 469, 273]}, "seebeck_coefficient_with_scattering_by_density_of_states_microvolt_per_K": {"300 K": [662, 465, 273, 113], "600 K": [764, 566, 368, 179], "900 K": [815, 616, 418, 224]}, "seebeck_coefficient_by_axis_microvolt_per_K": {"a": {"300 K": [722, 524, 329, 150], "600 K": [808, 610, 412, 219], "900 K": [855, 657, 459, 263]}, "c": {"300 K": [786, 588, 388, 189], "600 K": [853, 655, 456, 259], "900 K": [888, 690, 492, 294]}}, "conductivity_over_relaxation_time_1e18_per_ohm_m_s": {"300 K": [0.0084, 0.084, 0.83, 7.8], "600 K": [0.0069, 0.069, 0.68, 6.6], "900 K": [0.0056, 0.056, 0.55, 5.3]}, "conductivity_over_relaxation_time_by_axis_1e18_per_ohm_m_s": {"a": {"300 K": [0.01, 0.1, 0.98, 8.7], "600 K": [0.0074, 0.074, 0.74, 6.9], "900 K": [0.0057, 0.057, 0.56, 5.4]}, "c": {"300 K": [0.0051, 0.052, 0.53, 6.0], "600 K": [0.0058, 0.058, 0.58, 5.9], "900 K": [0.0054, 0.054, 0.53, 5.3]}}, "fermi_level_below_the_valence_band_top_eV": {"300 K": [-0.15, -0.09, -0.03, 0.04], "600 K": [-0.37, -0.25, -0.13, 0.0], "900 K": [-0.61, -0.43, -0.25, -0.07]}, "conductivity_mass_in_electron_masses": {"300 K": [3.4, 3.4, 3.4, 3.6], "600 K": [4.1, 4.1, 4.1, 4.3], "900 K": [5.1, 5.1, 5.1, 5.3]}, "seebeck_mass_in_electron_masses": {"300 K": [6.5, 6.5, 6.6, 6.7], "600 K": [6.3, 6.3, 6.3, 6.2], "900 K": [6.0, 6.0, 6.0, 5.9]}, "highest_power_factor_over_relaxation_time_1e10_W_per_m_K2_s": {"300 K": 20, "600 K": 35, "900 K": 40}, "doping_at_that_power_factor_per_cm3": {"300 K": 1e+21, "600 K": 1e+21, "900 K": 1e+21}, "seebeck_coefficient_at_that_power_factor_microvolt_per_K": {"300 K": 160, "600 K": 231, "900 K": 273}, "gap_of_these_bands_eV": 5.03}, "structure": {"cell": {"a": 5.479, "c": 18.813}, "sites": [["Ca", "3a", 0, 0, 0], ["Ca", "6c", 0, 0, 0.1986], ["As", "6c", 0, 0, 0.4044], ["O", "6c", 0, 0, 0.3158], ["O", "18h", 0.1649, 0.8351, 0.1003]], "relaxed_in": "r²SCAN", "starting_structure": "a guess, made by putting other elements into another crystal's structure, and relaxing or resizing it with learned potentials"}, "ground_state": {"method": "r²SCAN", "program": "dft", "energy_above_hull_meV_per_atom": 24, "magnetic_order": "none"}, "notes_on_the_results": {"notes": ["The bands have a gap of 5.03 eV, against a gap of 5.03 eV without spin–orbit coupling.", "Within 0.3 eV of their top, the valence bands have maxima at Γ (one valley), at the zone-boundary point k = (0, 0, 1.5) (one valley, 0.02 eV lower), at the zone-boundary point k = (0, 0, 1.5) (one valley, 0.03 eV lower), at the zone-boundary point k = (0, 0, 1.5) (one valley, 0.24 eV lower) and further off at other points. Here k is in the reciprocal axes of the conventional cell. Valleys with a barrier of under 15 meV between them count as one.", "The highest power factor is sought among the dopings of 10¹⁷ to 10²¹ per cm³ that give the coefficient the carriers' own sign, and leave the Fermi level within 0.5 eV of the gap. At 300, 600 and 900 K it is still rising at one of those limits.", "The remaining notes are on the crystal's structure and ground state.", "The crystal lies 24 meV per atom above another structure of this formula, one from the Materials Project in space group R3."]}, "run_times": {"this_property": ["r²SCAN+SOC single point with band energies, 3 runs (13 atoms, 108 k-points): from 13 s (bands at 32 k-points) to 26 s (bands at 81 k-points) on 16 vCPUs (Intel Xeon), summing to 53 s.", "BoltzTraP2, band interpolation and Boltzmann transport (13 atoms, 11 bands, 107 irreducible k-points): 6 s on 4 vCPUs (AMD EPYC).", "BoltzTraP2, band interpolation and search for valleys (13 atoms, 11 bands, 107 irreducible k-points): 3 s on 4 vCPUs (AMD EPYC).", "Together these used 15 vCPU-minutes."]}}